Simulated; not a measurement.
{"molecule": "Hf(EtCp)(NMe2)3", "what": "How tris(dimethylamido)(ethylcyclopentadienyl)hafnium ionises, takes up an electron and breaks into ions, in the gas", "formula": "C13H27HfN3", "ligands": {"EtCp": "ethylcyclopentadienyl", "NMe2": "dimethylamido"}, "about": "Each species is calculated as one molecule in vacuum, in its lowest form found. Molecules are chosen to fill series, and some have never been made.", "series": ["The ions of Hf(NMe2)3X, in the gas", "The ions of Hf(EtCp)(NMe2)ₙ, in the gas", "Ions by the loss of X from Hf(NMe2)3X, in the gas", "Ions by the loss of EtCp from Hf(EtCp)(NMe2)ₙ, in the gas", "Ions by the loss of NMe2 from Hf(NMe2)3X, in the gas", "Ions by the loss of NMe2 from Hf(EtCp)(NMe2)ₙ, in the gas"], "method": {"program": "PySCF 2.15.1, with density fitting. Our own code converges most of its orbitals, by direct minimisation, moves the atoms, and does some of its sums in a faster order.", "structures": "Relaxed in ωB97X-D3(BJ) and def2-TZVP (def2-SVP on C and H past 12 atoms), with core potentials beyond Kr, and with diffuse s and p functions for an anion. Differences of its forces gave the harmonic vibrations. Hirshfeld's charges and spins rest on spherical, spin-restricted Hartree–Fock atoms in their ground configurations, with fractional fillings.", "search": "A neutral's shapes, conformers and spins were searched with the learned potential OrbMol-v2, and then with DFT. Each ion was relaxed in its likely spins, first in def2-SVP, from the neutral's structure, from forms that the potential proposed and, with up to 8 atoms, from stretched and bent ones. NMe2⁺ also started with a hydrogen moved on to the radical's N, O or S. An ion is given in the lowest form that any start reached, even if its bonds changed. Other isomers weren't searched for, and may lie lower.", "energies": "Differences of single points on those structures, with all electrons and scalar relativity (X2C), in x2c-TZVPPall with diffuse s, p and d functions (on H, x2c-TZVPall with a diffuse s). Each electronic state is the lowest found in ωB97X-D3(BJ), and the other methods start from it. Open shells are unrestricted, and so is a singlet where that was found to lower it. The main method is ωB97M-V, whose VV10 term is added after convergence, and B2GP-PLYP is a double hybrid. Each species has the spin that is lowest in ωB97M-V, unless all three other functionals put another lower. PBE0, and r²SCAN more so, tend to spread a hole or an extra electron too widely, which makes such ions too stable. An anion counts only if it holds its electron, in ωB97M-V and at its own structure, since the energy of one that doesn't depends on the basis.", "shared_terms": "Every method's value includes the same spin–orbit shift, from two-component X2C with Boettger's screening, in a split-valence basis, with 30% exact and 70% non-collinear Slater exchange, whose spin part is scaled where a transition metal's spin would otherwise change. In tests that scaling itself lowered a state by up to 0.14 eV (2% of an ionisation energy), and which states had it isn't recorded. The shift can also miss much of a degenerate level's lowering, which matters most in small radicals of heavy metals. Adiabatic values and thresholds are for 0 K, with the same unscaled zero-point energies. Vertical ones have none. An affinity is positive where the anion lies below the neutral.", "neutrals_whose_search_was_refined_in_PBE0-D3(BJ)_in_dft": ["Hf(NMe2)3", "EtCp", "NMe2"]}, "checks_against_measurements": ["On 24 measured vertical ionisation energies of transition metals' compounds (d⁰ and d¹⁰ halides and oxides, metallocenes and two carbonyls), ωB97M-V is off by a mean of 0.22 eV (2.3%), which passes the limit of 5% that was set beforehand, as do its trends. It had no case like this one, so this counts as unchecked.", "On 23 measured adiabatic ionisation energies of transition metals' compounds (small oxides, carbonyls, Cp compounds and three monofluorides), ωB97M-V is off by a mean of 0.22 eV (2.9%), which passes the limit of 5% that was set beforehand, as do its trends. It had no case like this one, so this counts as unchecked.", "On 16 measured thresholds of dissociative ionisation (of halomethanes, three hydrides and three carbonyls), ωB97M-V is off by a mean of 0.25 eV (2.1%), which passes the limit of 3% that was set beforehand, as do its trends. It had no case like this one, so this counts as unchecked.", "Vertical affinities and the other thresholds have no check of their own."], "check_of_the_search": "120 of these molecules, of up to 25 atoms, were drawn at random and calculated again from other starts, with twice the search. Of 63 main-group ones, 59 kept their ionisation energies and adiabatic affinity within 0.05 eV (about 0.5% of an ionisation energy), and in 1 a value changed by over 0.2 eV or only one search found the ion. Of 57 with a transition metal, 54 kept their ionisation energies and adiabatic affinity within 0.05 eV (about 0.5% of an ionisation energy), and in none a value changed by over 0.2 eV or only one search found the ion.", "check_in_a_second_code": "Psi4 1.11 repeated ωB97M-V's single points for 56 small molecules drawn at random, from its own first guess and with no search for the electronic state. Of 99 adiabatic ionisation energies and affinities, 88 agree within 0.02 eV (about 0.2% of an ionisation energy, or 1% of an affinity), and 9 differ by over 0.1 eV. In 8 of those Psi4's total energies are the higher, as they would be if it stopped in a higher state. The median difference is 0.3 meV. ", "doubts": ["Some of these results are doubtful; see the notes after them."], "ionisation": {"vertical_ionisation_energy": {"eV": {"ωB97M-V": 7.12, "PBE0-D3(BJ)": 6.74, "r²SCAN-D4": 6.5, "B2GP-PLYP-D3(BJ)": 7.06}, "agreement": "They agree on its sign, and span 0.62 eV (9% of ωB97M-V's).", "of_which_eV": {"spin–orbit": 0.0}}, "adiabatic_ionisation_energy": {"eV": {"ωB97M-V": 6.68, "PBE0-D3(BJ)": 6.47, "r²SCAN-D4": 6.35, "B2GP-PLYP-D3(BJ)": 6.63}, "agreement": "They agree on its sign, and span 0.33 eV (5% of ωB97M-V's).", "of_which_eV": {"zero-point": 0.0, "spin–orbit": 0.0}}, "the_ion's_relaxation_from_the_neutral's_structure_in_ωB97M-V_eV": -0.45, "the_orbital_that_is_emptied_in_ωB97M-V": {"percent_on": {"N 2p": 69, "H 1s": 16, "C 2p": 10}, "rms_radius_Å": 2.1, "without_that_electron_it_is_a": "doublet"}}, "attachment": {"notes": ["At the neutral's structure, Hf(EtCp)(NMe2)3⁻ isn't bound in these calculations, so no vertical affinity is given.", "The lowest form found of Hf(EtCp)(NMe2)3⁻ doesn't hold its electron in ωB97M-V."]}, "breaking": {"a_threshold_is": "The least energy that an electron has to bring, for two parts at rest in their lowest forms. An ion can appear later than that, since no barrier or rate of breaking is calculated, and attachment happens only at the molecule's resonances, which aren't calculated either. A negative threshold means that the step gives out energy. To break a bond into neutrals or an ion pair, an electron usually has to excite the molecule first, which can take several eV more than the energy given. Only the breaks that are listed were calculated, and another, such as one within a ligand or the loss of H2 or HX, may need less.", "breaks": [{"parts": [{"species": "Hf(NMe2)3", "name": "tris(dimethylamido)hafnium", "spins": {"Hf(NMe2)3": "doublet", "Hf(NMe2)3⁺": "singlet", "Hf(NMe2)3⁻": "singlet"}, "in_ωB97M-V_eV": {"adiabatic ionisation energy": 5.23, "adiabatic electron affinity": 0.11}}, {"species": "EtCp", "name": "ethylcyclopentadienyl radical", "spins": {"EtCp": "doublet", "EtCp⁺": "triplet", "EtCp⁻": "singlet"}, "in_ωB97M-V_eV": {"adiabatic ionisation energy": 7.92, "adiabatic electron affinity": 1.67}}], "thresholds": [{"bond dissociation energy at 0 K": "Hf(EtCp)(NMe2)3 → Hf(NMe2)3 + EtCp", "eV": {"ωB97M-V": 4.45, "PBE0-D3(BJ)": 4.18, "r²SCAN-D4": 4.05, "B2GP-PLYP-D3(BJ)": 4.51}, "agreement": "They agree on its sign, and span 0.46 eV (10% of ωB97M-V's).", "of_which_eV": {"zero-point": -0.16, "spin–orbit": 0.03}}, {"dissociative ionisation": "e⁻ + Hf(EtCp)(NMe2)3 → Hf(NMe2)3⁺ + EtCp + 2 e⁻", "eV": {"ωB97M-V": 9.68, "PBE0-D3(BJ)": 9.42, "r²SCAN-D4": 9.3, "B2GP-PLYP-D3(BJ)": 9.68}, "agreement": "They agree on its sign, and span 0.38 eV (4% of ωB97M-V's).", "of_which_eV": {"zero-point": -0.09, "spin–orbit": 0.0}, "dissociation_energy_of_Hf(EtCp)(NMe2)3⁺_into_these_in_ωB97M-V_eV": 3.0}, {"dissociative ionisation": "e⁻ + Hf(EtCp)(NMe2)3 → Hf(NMe2)3 + EtCp⁺ + 2 e⁻", "eV": {"ωB97M-V": 12.38, "PBE0-D3(BJ)": 12.0, "r²SCAN-D4": 11.81, "B2GP-PLYP-D3(BJ)": 12.32}, "agreement": "They agree on its sign, and span 0.57 eV (5% of ωB97M-V's).", "of_which_eV": {"zero-point": -0.13, "spin–orbit": 0.03}, "dissociation_energy_of_Hf(EtCp)(NMe2)3⁺_into_these_in_ωB97M-V_eV": 5.7}, {"dissociative attachment": "e⁻ + Hf(EtCp)(NMe2)3 → Hf(NMe2)3⁻ + EtCp", "eV": {"ωB97M-V": 4.34, "PBE0-D3(BJ)": 4.08, "r²SCAN-D4": 3.97, "B2GP-PLYP-D3(BJ)": 4.3}, "agreement": "They agree on its sign, and span 0.37 eV (9% of ωB97M-V's).", "of_which_eV": {"zero-point": -0.25, "spin–orbit": 0.06}}, {"dissociative attachment": "e⁻ + Hf(EtCp)(NMe2)3 → Hf(NMe2)3 + EtCp⁻", "eV": {"ωB97M-V": 2.79, "PBE0-D3(BJ)": 2.57, "r²SCAN-D4": 2.48, "B2GP-PLYP-D3(BJ)": 2.78}, "agreement": "They agree on its sign, and span 0.31 eV (11% of ωB97M-V's).", "of_which_eV": {"zero-point": -0.18, "spin–orbit": 0.03}}, {"ion pair": "e⁻ + Hf(EtCp)(NMe2)3 → Hf(NMe2)3⁺ + EtCp⁻ + e⁻", "eV": {"ωB97M-V": 8.02, "PBE0-D3(BJ)": 7.8, "r²SCAN-D4": 7.72, "B2GP-PLYP-D3(BJ)": 7.95}, "agreement": "They agree on its sign, and span 0.30 eV (4% of ωB97M-V's).", "of_which_eV": {"zero-point": -0.11, "spin–orbit": 0.0}}]}, {"parts": [{"species": "Hf(EtCp)(NMe2)2", "name": "bis(dimethylamido)(ethylcyclopentadienyl)hafnium", "spins": {"Hf(EtCp)(NMe2)2": "doublet", "Hf(EtCp)(NMe2)2⁺": "singlet", "Hf(EtCp)(NMe2)2⁻": "singlet"}, "in_ωB97M-V_eV": {"adiabatic ionisation energy, to Hf(EtCp)(NMe2)2⁺ (rearranged)": 4.87, "adiabatic electron affinity": 0.02}, "notes": ["Hf(EtCp)(NMe2)2⁺ has 1 new Hf–C contact at a bonding distance (2.71 Å).", "In the search's def2-SVP, the lowest form with the neutral's bonds is a singlet 0.4 eV higher, which may not be a minimum."]}, {"species": "NMe2", "name": "dimethylaminyl radical", "spins": {"NMe2": "doublet", "NMe2⁺": "singlet", "NMe2⁻": "singlet"}, "in_ωB97M-V_eV": {"adiabatic ionisation energy, to NMe2⁺ (rearranged)": 5.76, "adiabatic electron affinity": 0.47}, "notes": ["NMe2⁺ has 1 stretched or broken C–H bond (1.97 Å) and 1 new N–H contact at a bonding distance (1.02 Å).", "In the search's def2-SVP, the lowest form with the neutral's bonds is a triplet 3.2 eV higher, which may not be a minimum."]}], "thresholds": [{"bond dissociation energy at 0 K": "Hf(EtCp)(NMe2)3 → Hf(EtCp)(NMe2)2 + NMe2", "eV": {"ωB97M-V": 3.91, "PBE0-D3(BJ)": 3.7, "r²SCAN-D4": 3.62, "B2GP-PLYP-D3(BJ)": 3.97}, "agreement": "They agree on its sign, and span 0.35 eV (9% of ωB97M-V's).", "of_which_eV": {"zero-point": -0.14, "spin–orbit": 0.03}}, {"dissociative ionisation": "e⁻ + Hf(EtCp)(NMe2)3 → Hf(EtCp)(NMe2)2⁺ (rearranged) + NMe2 + 2 e⁻", "eV": {"ωB97M-V": 8.78, "PBE0-D3(BJ)": 8.59, "r²SCAN-D4": 8.53, "B2GP-PLYP-D3(BJ)": 8.77}, "agreement": "They agree on its sign, and span 0.25 eV (3% of ωB97M-V's).", "of_which_eV": {"zero-point": -0.07, "spin–orbit": 0.01}, "dissociation_energy_of_Hf(EtCp)(NMe2)3⁺_into_these_in_ωB97M-V_eV": 2.1}, {"dissociative ionisation": "e⁻ + Hf(EtCp)(NMe2)3 → Hf(EtCp)(NMe2)2 + NMe2⁺ (rearranged) + 2 e⁻", "eV": {"ωB97M-V": 9.66, "PBE0-D3(BJ)": 9.59, "r²SCAN-D4": 9.61, "B2GP-PLYP-D3(BJ)": 9.7}, "agreement": "They agree on its sign, and span 0.11 eV (1% of ωB97M-V's).", "of_which_eV": {"zero-point": 0.01, "spin–orbit": 0.03}, "dissociation_energy_of_Hf(EtCp)(NMe2)3⁺_into_these_in_ωB97M-V_eV": 2.98}, {"dissociative attachment": "e⁻ + Hf(EtCp)(NMe2)3 → Hf(EtCp)(NMe2)2⁻ + NMe2", "eV": {"ωB97M-V": 3.88, "PBE0-D3(BJ)": 3.63, "r²SCAN-D4": 3.52, "B2GP-PLYP-D3(BJ)": 3.78}, "agreement": "They agree on its sign, and span 0.36 eV (9% of ωB97M-V's).", "of_which_eV": {"zero-point": -0.25, "spin–orbit": 0.02}}, {"dissociative attachment": "e⁻ + Hf(EtCp)(NMe2)3 → Hf(EtCp)(NMe2)2 + NMe2⁻", "eV": {"ωB97M-V": 3.44, "PBE0-D3(BJ)": 3.3, "r²SCAN-D4": 3.22, "B2GP-PLYP-D3(BJ)": 3.5}, "agreement": "They agree on its sign, and span 0.28 eV (8% of ωB97M-V's).", "of_which_eV": {"zero-point": -0.22, "spin–orbit": 0.03}}, {"ion pair": "e⁻ + Hf(EtCp)(NMe2)3 → Hf(EtCp)(NMe2)2⁺ (rearranged) + NMe2⁻ + e⁻", "eV": {"ωB97M-V": 8.31, "PBE0-D3(BJ)": 8.19, "r²SCAN-D4": 8.13, "B2GP-PLYP-D3(BJ)": 8.31}, "agreement": "They agree on its sign, and span 0.18 eV (2% of ωB97M-V's).", "of_which_eV": {"zero-point": -0.15, "spin–orbit": 0.01}}]}], "notes": ["In ωB97M-V the lowest dissociative ionisation here is e⁻ + Hf(EtCp)(NMe2)3 → Hf(EtCp)(NMe2)2⁺ (rearranged) + NMe2 + 2 e⁻, at 8.78 eV. It's the lowest in the other methods too.", "Of the thresholds given, the lowest whose ion keeps its own bonds is e⁻ + Hf(EtCp)(NMe2)3 → Hf(NMe2)3⁺ + EtCp + 2 e⁻, at 9.68 eV.", "In ωB97M-V the lowest dissociative attachment here is e⁻ + Hf(EtCp)(NMe2)3 → Hf(NMe2)3 + EtCp⁻, at 2.79 eV. It's the lowest in the other methods too."]}, "structures": [{"species": "Hf(EtCp)(NMe2)3", "spin": "singlet", "starts_relaxed": {"by the learned potential": 44, "by DFT": 2}, "in_ωB97X-D3(BJ)": {"parts": [{"part": "Hf", "count": 1, "Hirshfeld_charge_e": 0.62}, {"part": "EtCp", "count": 1, "distances_Å": {"Hf–C": [2.503, 2.529, 2.532, 2.566, 2.58]}, "Hirshfeld_charge_e": -0.05}, {"part": "NMe2", "count": 1, "distances_Å": {"Hf–N": 2.059}, "Hirshfeld_charge_e": -0.21}, {"part": "NMe2", "count": 2, "distances_Å": {"Hf–N": 2.054}, "Hirshfeld_charge_e": -0.18}], "angles_degrees": {"EtCp–Hf–N": [113, 116, 117], "N–Hf–N": [102, 103, 105]}, "zero_point_energy_eV": 10.561, "atoms_Å": "Hf 0.000 0.000 0.000; C -2.321 -0.422 -0.919; C -1.479 -0.468 -2.061; C -1.533 0.483 -3.232; C -1.337 1.953 -2.851; C -0.629 -1.598 -1.907; C -0.947 -2.243 -0.687; C -1.994 -1.511 -0.072; H -3.087 0.330 -0.726; H -2.508 0.361 -3.734; H -0.775 0.184 -3.973; H -1.428 2.607 -3.732; H -2.085 2.275 -2.110; H -0.344 2.113 -2.404; H 0.136 -1.917 -2.616; H -0.464 -3.132 -0.282; H -2.458 -1.746 0.887; C 1.712 -2.010 1.495; N 0.862 -0.852 1.665; C 0.696 -0.488 3.053; H 1.873 -2.225 0.424; H 1.287 -2.925 1.959; H 2.715 -1.852 1.943; H 1.670 -0.269 3.538; H 0.074 0.415 3.143; H 0.215 -1.294 3.645; C 2.030 0.474 -2.521; N 1.619 0.550 -1.139; C 2.663 1.155 -0.322; H 2.952 -0.131 -2.643; H 1.249 0.021 -3.143; H 2.248 1.478 -2.938; H 3.599 0.562 -0.344; H 2.348 1.228 0.732; H 2.909 2.179 -0.667; C -1.900 1.775 1.602; N -0.724 1.764 0.759; C -0.267 3.102 0.452; H -2.221 0.748 1.848; H -2.760 2.285 1.118; H -1.712 2.291 2.564; H 0.619 3.070 -0.199; H 0.006 3.662 1.369; H -1.044 3.695 -0.073"}}, {"species": "Hf(EtCp)(NMe2)3⁺", "spin": "doublet", "⟨S²⟩_in_ωB97M-V": 0.76, "starts_relaxed": {"by the learned potential": 40, "by DFT": 3}, "in_ωB97X-D3(BJ)": {"parts": [{"part": "Hf", "count": 1, "Hirshfeld_charge_e": 0.62, "Hirshfeld_spin": -0.01}, {"part": "EtCp", "count": 1, "distances_Å": {"Hf–C": [2.458, 2.48, 2.487, 2.513, 2.524]}, "Hirshfeld_charge_e": 0.15, "Hirshfeld_spin": 0.05}, {"part": "NMe2", "count": 1, "distances_Å": {"Hf–N": 2.25}, "Hirshfeld_charge_e": 0.36, "Hirshfeld_spin": 0.91}, {"part": "NMe2", "count": 1, "distances_Å": {"Hf–N": 2.009}, "Hirshfeld_charge_e": -0.05, "Hirshfeld_spin": 0.01}, {"part": "NMe2", "count": 1, "distances_Å": {"Hf–N": 2.032}, "Hirshfeld_charge_e": -0.08, "Hirshfeld_spin": 0.03}], "angles_degrees": {"EtCp–Hf–N": [107, 113, 120], "N–Hf–N": [101, 102, 111]}, "zero_point_energy_eV": 10.566, "atoms_Å": "Hf 0.000 0.000 0.000; C -2.419 -0.331 -0.278; C -1.846 -0.585 -1.562; C -2.078 0.241 -2.803; C -1.739 1.724 -2.629; C -1.071 -1.770 -1.447; C -1.147 -2.233 -0.110; C -1.992 -1.345 0.612; H -3.085 0.497 -0.033; H -3.137 0.133 -3.090; H -1.495 -0.187 -3.633; H -1.968 2.290 -3.544; H -2.314 2.176 -1.806; H -0.668 1.863 -2.410; H -0.510 -2.242 -2.253; H -0.680 -3.137 0.283; H -2.278 -1.442 1.661; C 0.827 -1.079 2.975; N 1.147 -1.130 1.572; C 2.246 -1.996 1.225; H 0.060 -0.321 3.177; H 1.733 -0.851 3.565; H 0.463 -2.069 3.307; H 2.109 -2.994 1.676; H 2.342 -2.083 0.135; H 3.183 -1.579 1.639; C 2.512 0.842 -0.817; N 1.378 0.174 -1.452; C 1.617 -0.104 -2.853; H 2.754 1.805 -1.300; H 2.297 1.075 0.248; H 3.420 0.212 -0.829; H 1.806 0.828 -3.417; H 0.747 -0.599 -3.303; H 2.495 -0.761 -2.991; C -1.287 1.963 1.976; N -0.321 1.794 0.899; C 0.194 3.081 0.449; H -1.705 0.994 2.297; H -2.135 2.601 1.666; H -0.823 2.434 2.862; H 0.871 2.960 -0.409; H 0.748 3.598 1.254; H -0.629 3.745 0.129"}}], "notes_on_the_results": {"doubts": ["The methods disagree on the spin of EtCp⁺: the singlet is lower in ωB97M-V, by up to 0.08 eV. The relaxed EtCp⁺ is taken as the triplet in every method."]}, "run_times": ["search over shapes, conformers and spins, with the learned potential OrbMol-v2, 2 runs (35 to 44 atoms): 207 to 502 s each on 4 vCPUs (AMD EPYC).", "ωB97X-D3(BJ) relaxations of a neutral species, with its vibrations, and its single points in four functionals and with spin–orbit coupling, and its ions at that structure, its Hartree–Fock orbitals and its dipole in small fields, in PySCF (44 atoms): 4,591 s on 32 vCPUs (Intel Xeon).", "search over the ions' shapes, conformers and spins, with the learned potential OrbMol-v2, 5 runs (9 to 44 atoms): 78 to 806 s each on 4 vCPUs (AMD EPYC).", "ωB97X-D3(BJ) relaxations of a cation, with its vibrations, and its single points in four functionals and with spin–orbit coupling, in PySCF (44 atoms): 6,077 s on 32 vCPUs (AMD EPYC).", "ωB97X-D3(BJ) relaxations of an anion, in PySCF (44 atoms): 7,846 s on 32 vCPUs (AMD EPYC).", "ωB97X-D3(BJ) relaxations of a neutral species, with its vibrations, and its single points in four functionals and with spin–orbit coupling, and its ions at that structure, its Hartree–Fock orbitals and its dipole in small fields, in PySCF, 2 runs (28 to 35 atoms): 3,734 to 6,017 s each on 16 vCPUs (AMD EPYC).", "ωB97X-D3(BJ) relaxations of a cation, with its vibrations, and its single points in four functionals and with spin–orbit coupling, in PySCF, 2 runs (28 to 35 atoms): 1,725 to 4,640 s each on 16 vCPUs (AMD EPYC).", "ωB97X-D3(BJ) relaxations of an anion, with its vibrations, and its single points in four functionals and with spin–orbit coupling, in PySCF, 2 runs (28 to 35 atoms): 2,866 to 6,876 s each on 16 vCPUs (AMD EPYC).", "ωB97X-D3(BJ) relaxations of a neutral species, with its vibrations, and its single points in four functionals and with spin–orbit coupling, and its ions at that structure, its Hartree–Fock orbitals and its dipole in small fields, in PySCF (16 atoms): 939 s on 8 vCPUs (AMD EPYC).", "ωB97X-D3(BJ) relaxations of a cation, with its vibrations, and its single points in four functionals and with spin–orbit coupling, in PySCF (16 atoms): 622 s on 8 vCPUs (AMD EPYC).", "ωB97X-D3(BJ) relaxations of an anion, with its vibrations, and its single points in four functionals and with spin–orbit coupling, in PySCF (16 atoms): 391 s on 8 vCPUs (Intel Xeon).", "ωB97X-D3(BJ) relaxations of a neutral species, with its vibrations, and its single points in four functionals and with spin–orbit coupling, and its ions at that structure, its Hartree–Fock orbitals and its dipole in small fields, in PySCF (9 atoms): 333 s on 4 vCPUs (AMD EPYC).", "ωB97X-D3(BJ) relaxations of a cation, with its vibrations, and its single points in four functionals and with spin–orbit coupling, in PySCF (9 atoms): 185 s on 4 vCPUs (Intel Xeon).", "ωB97X-D3(BJ) relaxations of an anion, with its vibrations, and its single points in four functionals and with spin–orbit coupling, in PySCF (9 atoms): 236 s on 4 vCPUs (AMD EPYC)."]}